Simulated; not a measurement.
{"formula": "KLa2TaO6", "space_group": "C2/m", "property": "refractive index and optical absorption", "method": {"name": "r²SCAN by independent particles, moved to HSE06's gap, without excitons, local fields, phonons or spin–orbit coupling", "program": "dft", "known_error": "In our tests on 54 crystals with direct gaps over 1.2 eV, it missed the refractive index measured below the gap by 3% on average, while Abbe numbers were about a quarter too high, and absorption near the edge was often only half the measured."}, "notes": ["r²SCAN misplaces the f levels of La, so the transitions from or to them are unreliable.", "The onsets share the error of HSE06's gap. In our tests on 35 oxides of early transition metals to which it gave over 4 eV, HSE06's gap was always wider than the measured one, mostly an edge of absorption, by 1.0 eV on average.", "Coordinates of k are in the reciprocal axes of the conventional cell.", "The remaining notes are on the crystal's structure and ground state.", "In a wide-gap oxide of Ti, V, Nb, Ta, Mo or W, the gap in r²SCAN is typically 0 to 15% below the measured edge of absorption, by our tests."], "values": {"refractive_index_at_long_wavelengths": 1.93, "electronic_permittivity": 3.71, "refractive_index_at_589_nm": 1.96, "refractive_index_at_589_nm_by_polarisation": {"at 34° from c": 1.95, "along b": 1.96, "at 18° from a": 1.97}, "birefringence_at_long_wavelengths": 0.018, "birefringence_at_589_nm": 0.019, "abbe_number": 42, "onset_of_direct_absorption_at_1_per_μm_eV": 5.68, "onset_above_band_gap_eV": 0.35, "onset_of_direct_absorption_at_10_per_μm_eV": 6.34, "direct_absorption_at_589_nm_per_μm": 0, "efficiency_of_an_ideal_solar_cell_0.5_μm_thick_by_direct_absorption_percent": 0.0}, "structure": {"cell": {"a": 12.774, "b": 5.794, "c": 8.891, "beta": 106.1}, "sites": [["K", "4i", 0.1148, 0, 0.4812], ["La", "4i", 0.1292, 0, 0.9274], ["La", "4i", 0.4105, 0, 0.7925], ["Ta", "4i", 0.3407, 0, 0.2967], ["O", "4g", 0, 0.2522, 0], ["O", "4i", 0.3223, 0, 0.4945], ["O", "8j", 0.0491, 0.2704, 0.7057], ["O", "8j", 0.2375, 0.2302, 0.1697]], "relaxed_in": "r²SCAN", "starting_structure": "a guess, made by putting other elements into another crystal's structure, and relaxing or resizing it with learned potentials"}, "ground_state": {"method": "r²SCAN", "program": "dft", "energy_above_hull_meV_per_atom": 0, "magnetic_order": "none"}, "notes_on_the_results": {"notes": ["Every transition is moved up by 1.06 eV, which makes the least direct gap 5.34 eV, as in HSE06. That is also its band gap, to within 0.02 eV.", "The transition across r²SCAN's least direct gap, at a point near k = (0.84, 0, 0.18), is weak: its Kane energy 2|p|²/m is 0.02 eV, as a mean over polarisations. The first transition at that point whose mean Kane energy is 1 eV or more lies 1.34 eV higher.", "Direct absorption that is under 1 per μm, but can still matter in a thick piece, begins at the least direct gap of 5.34 eV.", "Some polarisation reaches 1 per μm at 5.55 eV, and at 5.77 eV all of them do, a spread of 0.21 eV. The first polarisation lies perpendicular to the bc plane and the last nearly perpendicular to the ab plane, 70° apart.", "Up to 12 eV, the mean ε₂, smoothed by 0.1 eV, has peaks of 4.7 at 8.6 eV and 5.3 at 10.2 eV."]}, "run_times": {"this_property": ["HSE06 single point with band energies (20 atoms, 30 k-points, bands at 6 k-points): 19 s on 16 vCPUs (AMD EPYC).", "r²SCAN single point with independent-particle optics (20 atoms, 72 k-points, 36-point k-mesh for the optics, 204 bands, k·p interpolation between the k-points): 1.8 min on 4 vCPUs (AMD EPYC).", "r²SCAN single point with independent-particle optics (20 atoms, 72 k-points, 1 k-point for the optics, 95 empty bands): 71 s on 4 vCPUs (Intel Xeon).", "Together these used 17 vCPU-minutes."]}}